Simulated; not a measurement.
{"formula": "GaN", "crystal": "GaN", "space_group": "P6_3mc", "property": "how much a point defect lowers the lattice thermal conductivity", "of": {"defect": "B between the atoms", "charge": 1, "unpaired_electrons": 0, "masses_amu": {"B": 10.8}, "1e20_per_cm3_as_percent_of_the_atoms": 0.11}, "series": ["Defects between the atoms in GaN, at a charge of +1, as scatterers of heat", "B between the atoms in GaN, at each charge, as a scatterer of heat", "B between the atoms in different crystals, at a charge of +1, as a scatterer of heat"], "method": {"programs": "VASP 6.6.1 for the forces, phono3py 4.13 for three-phonon scattering and the Boltzmann equation, FourPhonon 1.3 for four-phonon scattering, and our own scripts for the sum over the three lowest branches, isotope scattering (by Tamura's formula), relaxations, force constants and T-matrix", "steps": ["The defect's spin and starting structure were taken from a separate search of ours in VASP, among several structures. ", "It was relaxed in r²SCAN in supercells of 72 and 192 sites, and from r²SCAN's structure in HSE06 and in PBEsol in 72, each at that method's own lattice constants, in a uniform background charge. Since one k-point can distort a defect in the small supercell, r²SCAN relaxed it there with 3 symmetric ones, and the force that one alone then leaves was taken out of the other two methods' relaxations. Its distances and stretching constants are given for the large supercell in r²SCAN, and for the small one in the other two.", "In each of those, force constants were calculated for the guest and its first neighbours, and for any far-moved or spin-bearing atoms and their neighbours, by moves of ±0.02 Å, with symmetry used for equivalent atoms. In r²SCAN's small supercell that was done for the nearest 18 atoms, out to about the second neighbours, and every method takes the outer ones' part from there. HSE06 and PBEsol take the change from the small supercell to the large one from r²SCAN. Further out, to about 9 Å, the change in the force constants comes from the defect's strain and the pure crystal's third-order constants.", "Each phonon's rate of scattering is the T-matrix's, which holds to all orders for one defect in an endless crystal (after Mingo and others, 2010). It's averaged over the defect's orientations, multiplied by the concentration, and added to the phonon's other rates. A rate that is given for a frequency is a weighted mean over the phonons within about 12% of it, each scaled to it as the fourth power (or within about 20% and as the square, for the pure crystal's). So near a sharp resonance it can be far from the rate at that very frequency. Mass and bonds interfere, so their separate parts don't add up to the whole. A resonance here is a frequency at which one scattering channel's phase shift rises through an odd multiple of π/2, where that channel scatters as strongly as it can. It may be sharp or very broad, and is counted only if the shift goes on by at least 0.1π before it falls back. The shifts are found with the crystal's spectrum smoothed over about 0.2% of its highest frequency, so a resonance that needs a sharper feature of that spectrum, such as a flat band's edge, isn't counted. In 200 tests on coarser grids of frequencies and wavevectors, 96% gave the same result within 3%. In the others the lowest resonance moved by up to 60%, or was found on only one grid.", "The pure crystal was relaxed in each method, at 0 K and with no thermal expansion. HSE06's was relaxed in r²SCAN with the hybrid's change in the forces and stress added, as found in a supercell of 72 atoms.", "Its harmonic force constants come from moving each atom by ±0.02 Å, in r²SCAN in a supercell of 192 atoms. HSE06's and PBEsol's are those, plus the method's own difference from r²SCAN in 72 atoms. Each supercell has one k-point, away from Γ, and a cutoff of 420 eV. The dipoles' long-range part has VASP's Born charges in PBEsol, and the electronic permittivity in r²SCAN from our DFT code. It's multiplied by 1.05 in HSE06 and 0.91 in PBEsol, as fitted to their distant force constants.", "Its third- and fourth-order constants were fitted to the forces in small, randomly shaken supercells, in r²SCAN and in PBEsol. HSE06 has no fit of its own. It takes r²SCAN's, with the third order multiplied by 0.99, the ratio of the two methods' cubic forces in one shaken supercell.", "The conductivity is the lattice's alone, with three-phonon, four-phonon and natural isotope scattering, and is a mean over directions unless one is named. Relaxation times were summed over a mesh of 10,935 wavevectors, except in the three lowest branches, which our own script summed over 6,000 distinct ones that crowd towards Γ. There the three- and four-phonon rates are interpolated, with the three-phonon ones near Γ calculated on meshes two and four times as fine. For longer waves than were calculated, both are taken to fall as the square of the frequency. What the full solution of the Boltzmann equation adds to the relaxation times' result was taken from a mesh of 2,025 wavevectors, and the tunnelling between branches was added."], "known_error": "This method missed our pass mark against measurements at 300 K. For 11 impurities that give few free carriers, r²SCAN's added thermal resistivity is typically off by a factor of 1.6, either way, where the mark was 1.5. The worst three are off by 2.5 to 3, and the conductivity itself typically by 22%. Of 21 pairs of their samples that differ clearly, 15 are in the right order. A twelfth impurity gave no result. No interstitial is in that check. It's much worse for dopants that give free carriers. For five in Si, 3C-SiC and GaN, the measured added resistivity is typically four times r²SCAN's, and can be far more, probably because the carriers' own scattering is left out. So these values aren't those of a crystal with that many free carriers. The change in the force constants is cut off beyond the nearest atoms, in every method alike. Against r²SCAN's own forces for a frozen sound wave, on ten dopants, that put the bonds' part of the scattering off by about 10% in the middle of the acoustic band, and by a typical factor of 1.5 (2.7 at worst) at the lowest frequencies tested, either way. Against published calculations of 12 defects, r²SCAN's added resistivity is within 40% for nine. For three shallow dopants it's about two to four times smaller than theirs, which we haven't explained."}, "structure": {"host": {"sites_in_r²SCAN": [["Ga", "2b", 0.3333, 0.6667, 0.0], ["N", "2b", 0.3333, 0.6667, 0.3768]], "starting_structure": "a calculated one from the Materials Project"}, "the_guest's_place_in_r²SCAN_as_fractions_of_the_cell": [0.333, 0.666, 0.273], "nearby_atoms_in_r²SCAN_in_Å_from_the_guest_with_x_along_a_and_y_in_the_plane_of_a_and_b": [["B", 0.0, 0.0, 0.0], ["N", 0.0, 0.0, 1.28], ["Ga", 0.0, 0.0, -1.93], ["Ga", 1.79, -1.03, 1.35], ["Ga", 0.0, 2.07, 1.35], ["Ga", -1.79, -1.03, 1.35], ["N", 1.66, -0.96, -2.2], ["N", 0.0, 1.91, -2.2], ["N", -1.66, -0.96, -2.2], ["N", -1.59, 2.76, 0.53], ["N", 1.6, -2.76, 0.53], ["N", 3.18, 0.0, 0.53], ["N", 1.59, 2.76, 0.53], ["N", -3.19, 0.0, 0.53], ["N", -1.6, -2.76, 0.53]]}, "notes": {"on all the methods": ["These values are for this defect alone, spread at random, with no clusters or precipitates. The higher concentrations may be far more than the crystal can dissolve.", "A charged defect comes with free carriers or with other defects that balance its charge, and their own scattering is left out, as is any heat that carriers conduct. For a shallow dopant, the free carriers can scatter more than the dopant does.", "The charge's pull on the ions is included only within the supercell. In 16 tests in r²SCAN, carrying it on to 11 Å by Coulomb's law typically raised the added resistivity by about 10% (from −4 to +21%), so it's probably a little low here, unless other charges screen that pull. The rates at the lowest frequencies typically rose by half, and at most nearly threefold, while some others fell. In 56 more tests it moved the lowest resonance by over 10% in about a tenth, and at most by a factor of two.", "Spin–orbit coupling is left out.", "In r²SCAN, the added resistivity at 1e20 per cm³ changes by 1.6% without the finest mesh of wavevectors, by relaxation times, and by 0.69% if the second neighbours' own force constants come from the strain alone.", "The pure crystal's own force constants and scattering rates were calculated once beforehand, in 599 core-hours, which the runs below leave out.", "VASP prints its BRMIX warning once in a charged cell's first, rough run, since that starts from neutral atoms' density. That one is harmless."]}, "run_times": ["r²SCAN relaxation in VASP, 2 runs (73 to 193 atoms): 1,445 to 2,669 s each on 32 vCPUs (AMD EPYC).", "r²SCAN relaxation in VASP (73 atoms): 182 s on 16 vCPUs (AMD EPYC).", "r²SCAN force constants in VASP, 2 runs (73 atoms): 1,448 to 1,749 s each on 16 vCPUs (AMD EPYC).", "the change in the force constants, and the supercell's stability, 4 runs: 1 to 2 s each on 4 vCPUs (AMD EPYC).", "r²SCAN force constants in VASP, 5 runs (193 atoms): 4,743 to 5,895 s each on 32 vCPUs (AMD EPYC).", "the T-matrix, and the Boltzmann equation in phono3py, 3 runs: 175 to 206 s each on 16 vCPUs (AMD EPYC, Intel Xeon).", "the scattering's phase shifts, for any resonances, 3 runs: 71 to 81 s each on 16 vCPUs (Intel Xeon).", "HSE06 relaxation in VASP (73 atoms): 967 s on 32 vCPUs (AMD EPYC).", "HSE06 force constants in VASP, 5 runs (73 atoms): 1,530 to 3,476 s each on 32 vCPUs (AMD EPYC, Intel Xeon).", "PBEsol relaxation in VASP (73 atoms): 232 s on 16 vCPUs (Intel Xeon).", "PBEsol force constants in VASP (73 atoms): 1,408 s on 16 vCPUs (Intel Xeon)."]}